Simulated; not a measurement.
{"series": "Ions by the loss of NMe2 from Hf(NMe2)(OH)ₙ, in the gas", "what_changes": "the number of OH ligands, n", "about": "These values are gathered from the members' own records, and the series may have further members that aren't given here. A pair of members is compared in the methods that have both. The methods disagree on it if two put it in opposite orders, each by more than any stated margin, and it's otherwise too close to tell if one is within that margin. Signs are counted likewise. A percentage is null where the mean size is within the margin. Agreement between methods doesn't show that they're right.", "quantities": [{"quantity": "the threshold at 0 K of dissociative attachment, with the electron on what is lost, in eV", "methods_and_checks": ["A threshold is the least energy that an electron has to bring for the parts at rest, with no barrier or resonance calculated, and a negative one means that the step gives out energy. Single points in PySCF, in a triple-zeta basis with diffuse functions (quadruple zeta for CCSD(T)), on ωB97X-D3(BJ) structures, with a shared spin–orbit shift and, unless the value is vertical, zero-point energy. A member may never have been made. Each ion has the lowest form that any start reached. Other isomers weren't searched for, and may lie lower. Thresholds of attachment aren't checked against measurements."], "members": [{"member": "e⁻ + Hf(NMe2) → Hf + NMe2⁻", "note": "One determinant may give only part of the spin–orbit lowering of the free Hf, so thresholds that produce it may be too high.", "ωB97M-V": 3.4, "PBE0-D3(BJ)": 3.48, "r²SCAN-D4": 3.44, "B2GP-PLYP-D3(BJ)": 3.57, "CCSD(T)": 3.51}, {"member": "e⁻ + Hf(NMe2)(OH) → Hf(OH) + NMe2⁻", "ωB97M-V": 3.38, "PBE0-D3(BJ)": 3.41, "r²SCAN-D4": 3.23, "B2GP-PLYP-D3(BJ)": 3.58, "CCSD(T)": 3.47}, {"member": "e⁻ + Hf(NMe2)(OH)2 → Hf(OH)2 + NMe2⁻", "ωB97M-V": 3.18, "PBE0-D3(BJ)": 3.44, "r²SCAN-D4": 3.72, "B2GP-PLYP-D3(BJ)": 3.38, "CCSD(T)": 3.19}, {"member": "e⁻ + Hf(NMe2)(OH)3 → Hf(OH)3 + NMe2⁻", "ωB97M-V": 3.5, "PBE0-D3(BJ)": 3.41, "r²SCAN-D4": 3.33, "B2GP-PLYP-D3(BJ)": 3.57, "CCSD(T)": 3.48}], "agreement": {"margin": 0.05, "all methods": {"on_each_member's_sign": {"agree": 4, "disagree": 0}, "on_each_pair's_order": {"agree": 0, "disagree": 4, "too_close_to_tell": 2}}, "PBE0-D3(BJ) against ωB97M-V": {"on_each_member's_sign": {"agree": 4, "disagree": 0}, "on_each_pair's_order": {"agree": 0, "disagree": 1, "too_close_to_tell": 5}, "mean_difference": 0.07, "mean_absolute_difference_as_percent_of_the_mean_size": 3.4, "mean_absolute_difference_in_changes_between_members_as_percent_of_their_mean_size": 112.2}, "r²SCAN-D4 against ωB97M-V": {"on_each_member's_sign": {"agree": 4, "disagree": 0}, "on_each_pair's_order": {"agree": 1, "disagree": 4, "too_close_to_tell": 1}, "mean_difference": 0.065, "mean_absolute_difference_as_percent_of_the_mean_size": 6.7, "mean_absolute_difference_in_changes_between_members_as_percent_of_their_mean_size": 236.7}, "B2GP-PLYP-D3(BJ) against ωB97M-V": {"on_each_member's_sign": {"agree": 4, "disagree": 0}, "on_each_pair's_order": {"agree": 3, "disagree": 0, "too_close_to_tell": 3}, "mean_difference": 0.16, "mean_absolute_difference_as_percent_of_the_mean_size": 4.8, "mean_absolute_difference_in_changes_between_members_as_percent_of_their_mean_size": 42.9}, "CCSD(T) against ωB97M-V": {"on_each_member's_sign": {"agree": 4, "disagree": 0}, "on_each_pair's_order": {"agree": 3, "disagree": 0, "too_close_to_tell": 3}, "mean_difference": 0.0475, "mean_absolute_difference_as_percent_of_the_mean_size": 1.7, "mean_absolute_difference_in_changes_between_members_as_percent_of_their_mean_size": 48.0}}}, {"quantity": "the threshold at 0 K of dissociative ionisation, in eV", "methods_and_checks": ["A threshold is the least energy that an electron has to bring for the parts at rest, with no barrier or resonance calculated, and a negative one means that the step gives out energy. Single points in PySCF, in a triple-zeta basis with diffuse functions (quadruple zeta for CCSD(T)), on ωB97X-D3(BJ) structures, with a shared spin–orbit shift and, unless the value is vertical, zero-point energy. A member may never have been made. Each ion has the lowest form that any start reached. Other isomers weren't searched for, and may lie lower. The check that follows covers only the members that are marked as within it. On 16 measured thresholds of dissociative ionisation (of halomethanes, three hydrides and three carbonyls), ωB97M-V is off by a mean of 0.25 eV (2.1%), which passes the limit of 3% that was set beforehand, as do its trends."], "members": [{"member": "e⁻ + Hf(NMe2) → Hf⁺ + NMe2 + 2 e⁻", "note": "In ωB97M-V, Hf⁺ is a mixture of spins (⟨S²⟩ is 0.91, against 0.75 for a pure doublet), and no energy is corrected for that. One determinant may give only part of the spin–orbit lowering of the free Hf⁺, so thresholds that produce it may be too high.", "ωB97M-V": 10.33, "PBE0-D3(BJ)": 10.45, "r²SCAN-D4": 10.39, "B2GP-PLYP-D3(BJ)": 10.53, "CCSD(T)": 10.45}, {"member": "e⁻ + Hf(NMe2)(OH) → Hf(OH)⁺ + NMe2 + 2 e⁻", "note": "In ωB97M-V, Hf(OH)⁺ is a mixture of spins (⟨S²⟩ is 0.22, against 0.00 for a pure singlet), and no energy is corrected for that.", "ωB97M-V": 10.27, "PBE0-D3(BJ)": 10.23, "r²SCAN-D4": 10.01, "B2GP-PLYP-D3(BJ)": 10.48, "CCSD(T)": 10.48}, {"member": "e⁻ + Hf(NMe2)(OH)2 → Hf(OH)2⁺ + NMe2 + 2 e⁻", "ωB97M-V": 10.31, "PBE0-D3(BJ)": 10.21, "r²SCAN-D4": 10.23, "B2GP-PLYP-D3(BJ)": 10.39, "CCSD(T)": 10.43}, {"member": "e⁻ + Hf(NMe2)(OH)3 → Hf(OH)3⁺ + NMe2 + 2 e⁻", "ωB97M-V": 10.35, "PBE0-D3(BJ)": 10.23, "r²SCAN-D4": 10.18, "B2GP-PLYP-D3(BJ)": 10.45, "CCSD(T)": 10.43}], "agreement": {"margin": 0.05, "all methods": {"on_each_member's_sign": {"agree": 4, "disagree": 0}, "on_each_pair's_order": {"agree": 0, "disagree": 1, "too_close_to_tell": 5}}, "PBE0-D3(BJ) against ωB97M-V": {"on_each_member's_sign": {"agree": 4, "disagree": 0}, "on_each_pair's_order": {"agree": 1, "disagree": 0, "too_close_to_tell": 5}, "mean_difference": -0.035, "mean_absolute_difference_as_percent_of_the_mean_size": 0.9, "mean_absolute_difference_in_changes_between_members_as_percent_of_their_mean_size": null}, "r²SCAN-D4 against ωB97M-V": {"on_each_member's_sign": {"agree": 4, "disagree": 0}, "on_each_pair's_order": {"agree": 2, "disagree": 0, "too_close_to_tell": 4}, "mean_difference": -0.112, "mean_absolute_difference_as_percent_of_the_mean_size": 1.4, "mean_absolute_difference_in_changes_between_members_as_percent_of_their_mean_size": null}, "B2GP-PLYP-D3(BJ) against ωB97M-V": {"on_each_member's_sign": {"agree": 4, "disagree": 0}, "on_each_pair's_order": {"agree": 0, "disagree": 0, "too_close_to_tell": 6}, "mean_difference": 0.147, "mean_absolute_difference_as_percent_of_the_mean_size": 1.4, "mean_absolute_difference_in_changes_between_members_as_percent_of_their_mean_size": null}, "CCSD(T) against ωB97M-V": {"on_each_member's_sign": {"agree": 4, "disagree": 0}, "on_each_pair's_order": {"agree": 0, "disagree": 0, "too_close_to_tell": 6}, "mean_difference": 0.132, "mean_absolute_difference_as_percent_of_the_mean_size": 1.3, "mean_absolute_difference_in_changes_between_members_as_percent_of_their_mean_size": null}}}, {"quantity": "the threshold at 0 K of dissociative attachment, with the electron on what remains, in eV", "methods_and_checks": ["A threshold is the least energy that an electron has to bring for the parts at rest, with no barrier or resonance calculated, and a negative one means that the step gives out energy. Single points in PySCF, in a triple-zeta basis with diffuse functions (quadruple zeta for CCSD(T)), on ωB97X-D3(BJ) structures, with a shared spin–orbit shift and, unless the value is vertical, zero-point energy. A member may never have been made. Each ion has the lowest form that any start reached. Other isomers weren't searched for, and may lie lower. Thresholds of attachment aren't checked against measurements."], "members": [{"member": "e⁻ + Hf(NMe2)(OH) → Hf(OH)⁻ + NMe2", "note": "In ωB97M-V, Hf(OH)⁻ slid away from the electronic state that it started in.", "ωB97M-V": 4.0, "PBE0-D3(BJ)": 3.72, "r²SCAN-D4": 3.44, "B2GP-PLYP-D3(BJ)": 4.16, "CCSD(T)": 4.03}, {"member": "e⁻ + Hf(NMe2)(OH)2 → Hf(OH)2⁻ + NMe2", "ωB97M-V": 3.54, "PBE0-D3(BJ)": 3.59, "r²SCAN-D4": 3.64, "B2GP-PLYP-D3(BJ)": 3.69, "CCSD(T)": 3.54}, {"member": "e⁻ + Hf(NMe2)(OH)3 → Hf(OH)3⁻ + NMe2", "ωB97M-V": 3.53, "PBE0-D3(BJ)": 3.39, "r²SCAN-D4": 3.39, "B2GP-PLYP-D3(BJ)": 3.57, "CCSD(T)": 3.45}], "agreement": {"margin": 0.05, "all methods": {"on_each_member's_sign": {"agree": 3, "disagree": 0}, "on_each_pair's_order": {"agree": 0, "disagree": 1, "too_close_to_tell": 2}}, "PBE0-D3(BJ) against ωB97M-V": {"on_each_member's_sign": {"agree": 3, "disagree": 0}, "on_each_pair's_order": {"agree": 2, "disagree": 0, "too_close_to_tell": 1}, "mean_difference": -0.123, "mean_absolute_difference_as_percent_of_the_mean_size": 4.2, "mean_absolute_difference_in_changes_between_members_as_percent_of_their_mean_size": 70.2}, "r²SCAN-D4 against ωB97M-V": {"on_each_member's_sign": {"agree": 3, "disagree": 0}, "on_each_pair's_order": {"agree": 0, "disagree": 1, "too_close_to_tell": 2}, "mean_difference": -0.2, "mean_absolute_difference_as_percent_of_the_mean_size": 7.2, "mean_absolute_difference_in_changes_between_members_as_percent_of_their_mean_size": 140.4}, "B2GP-PLYP-D3(BJ) against ωB97M-V": {"on_each_member's_sign": {"agree": 3, "disagree": 0}, "on_each_pair's_order": {"agree": 2, "disagree": 0, "too_close_to_tell": 1}, "mean_difference": 0.117, "mean_absolute_difference_as_percent_of_the_mean_size": 3.2, "mean_absolute_difference_in_changes_between_members_as_percent_of_their_mean_size": 25.5}, "CCSD(T) against ωB97M-V": {"on_each_member's_sign": {"agree": 3, "disagree": 0}, "on_each_pair's_order": {"agree": 2, "disagree": 0, "too_close_to_tell": 1}, "mean_difference": -0.0167, "mean_absolute_difference_as_percent_of_the_mean_size": 1.0, "mean_absolute_difference_in_changes_between_members_as_percent_of_their_mean_size": 23.4}}}]}